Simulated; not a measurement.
{"formula": "TmCd", "space_group": "Pm-3m", "property": "the elastic constants, and the bulk, shear and Young's moduli", "method": {"name": "small strains, starting from the crystal as relaxed in r²SCAN+D3", "program": "our DFT code", "run_in": "r²SCAN+D3", "as_run": ["Our DFT code strained the relaxed crystal, in r²SCAN+D3."], "in_general": "The cell is strained slightly along each independent direction, its atoms are relaxed, and the elastic constants are read from the stresses, in the ground state's own method and magnetic order. The moduli are Hill's means for a dense polycrystal at 0 K. They say how a perfect crystal gives at first, and nothing of when it yields or breaks. Our DFT code, VASP or ABINIT gives the forces and stresses, and our own scripts fit the constants to them. Outside our DFT code they also relax the atoms, and they correct VASP's stress for its cutoff.", "caveats": ["Our PAW files hold the 4f electrons of Tm in the core, as those of a trivalent ion, so its 4f moments and levels are left out unless a method treats that shell by name."]}, "notes": ["Our DFT code strained the relaxed crystal, in r²SCAN+D3."], "caution": "Some of these results are doubtful; see the notes after them.", "structure": {"cell": {"a": 3.644}, "sites": [["Tm", "1a", 0, 0, 0], ["Cd", "1b", 0.5, 0.5, 0.5]], "relaxed_in": "r²SCAN+D3", "starting_structure": "a measured one from the Crystallography Open Database"}, "values": {"bulk_modulus_in_GPa": 70, "shear_modulus_in_GPa": 34, "Young's_modulus_in_GPa": 88}, "notes_on_the_results": {"notes": ["Elastic constants in GPa (atoms relaxed under strains of about 2%): C₁₁ = 92.3, C₁₂ = 58.4, C₄₄ = 54.4.", "A polycrystal, by Hill's mean: bulk modulus 69.7 GPa, shear modulus 34.2 GPa, Young's modulus 88.1 GPa, Poisson's ratio 0.29. The crystal is so anisotropic that the mean is only a rough guide, since Reuss's and Voigt's bounds put the shear modulus between 28.9 and 39.4 GPa."]}, "run_times": {"this_calculation": ["Our DFT code, r²SCAN+D3 relaxation in a fixed cell for the elastic constants, 2 runs (2 atoms, 22×22×22 k-mesh, 1 step): 14 to 17 s each on 16 vCPUs (AMD EPYC)."]}}